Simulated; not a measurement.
{"formula": "NaBa2ReO6", "space_group": "Fm-3m", "property": "orbital make-up of the electronic states", "method": {"name": "r²SCAN, with Löwdin's projections of the states", "program": "our DFT code", "known_error": "In our tests on 61 crystals, our DFT code and VASP agreed within 0.05 eV on a centre and 1 point on a share nine times in ten, but another choice of orbitals often changes a share by 10 to 60% of itself, and typically moves a centre by 0.1 eV, or by 0.3 for an early metal's d and 0.7 for a metal's p."}, "notes": ["Our DFT code projects the states on free atoms' orbitals, made orthogonal by Löwdin's method, and our own script averages over energy, so counts and shares are approximate.", "A shell's centre is the mean energy of the middle 80% of its filled states, over all its element's atoms, and its marks are the means around their 10% and 90% points. Its count includes its share of the bonds, so a formally empty shell has one too.", "What a shell has below the lowest energy that is counted, as in the 2s bands of N, O and F, is left out, so its count can be short.", "Energies are from the valence-band top, and states are counted down to −12 eV, or −17 for Ba 5p. A shell may have gaps between its marks, so its centre is a mean and needn't be a level. Weight in a distant band can pull a mark far out, and the centre too.", "The shares of the highest filled and the lowest empty state are means over any states that are degenerate with them. Those within 0.3 eV can differ, since a flatter band nearby can outweigh that state.", "The rest of the states lies in shells that aren't named, such as most elements' outer s, or in no orbital, as between the atoms. Most metals' empty p shells aren't projected on, so their neighbours' counts and shares take in part of that weight.", "The empty d shell of Ba is projected on for the shares, and not for the counts.", "The d shell of Ba is wide enough to take in part of the neighbours' states, so its weight in the filled states can be too high.", "These states are calculated without spin–orbit coupling, which would split Ba 5p and Re 5d.", "The remaining notes are on the crystal's structure and ground state.", "The gap in r²SCAN is typically 20 to 30% too narrow, by our tests."], "values": {"filled_shells": {"Ba 5p": {"electrons_per_atom": 5.9, "centre_eV": -10.65, "lower_mark_eV": -10.9, "upper_mark_eV": -9.9}, "Re 5d": {"electrons_per_atom": 3.8, "centre_eV": -4.61, "lower_mark_eV": -5.0, "upper_mark_eV": -4.3}, "O 2p": {"electrons_per_atom": 5.0, "centre_eV": -1.88, "lower_mark_eV": -4.7, "upper_mark_eV": -0.3}}, "shares_within_0.3_eV_of_the_valence_band_top_percent": {"O 2p": 97, "Ba 5d": 2, "the rest": 1}, "shares_within_0.3_eV_of_the_conduction_band_bottom_percent": {"Re 5d": 55, "O 2p": 27, "Ba 5d": 13, "the rest": 4}, "shares_of_the_highest_filled_state_percent": {"O 2p": 99, "the rest": 1}, "shares_of_the_lowest_empty_state_percent": {"Re 5d": 57, "O 2p": 22, "Ba 5d": 16, "the rest": 5}}, "structure": {"cell": {"a": 8.296}, "sites": [["Na", "4a", 0, 0, 0], ["Ba", "8c", 0.25, 0.25, 0.25], ["Re", "4b", 0.5, 0.5, 0.5], ["O", "24e", 0.274, 0, 0]], "relaxed_in": "r²SCAN", "starting_structure": "a measured one from the Crystallography Open Database"}, "ground_state": {"method": "r²SCAN", "program": "our DFT code", "energy_above_hull_meV_per_atom": 0, "magnetic_order": "none"}, "notes_on_the_results": {"notes": ["The highest energy at which Ba 5p holds most of the states is −10.40 eV, and the next band begins 5.15 eV above that."]}, "run_times": {"this_property": ["Our DFT code, r²SCAN single point with density of states, 2 runs (10 atoms, 6×6×6 k-mesh, 12×12×12 k-mesh for the density of states): 6 to 8 s each on 16 vCPUs (AMD EPYC).", "Of these, the runs added for the analysis of the shells (methods run: r²SCAN) used 2.1 vCPU-minutes.", "Of these, the runs added for the analysis of the band edges (methods run: r²SCAN) used 96 vCPU-seconds.", "A calculation may also rest on runs that weren't added for it."]}}